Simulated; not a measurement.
{"formula": "Sr2AlNbO6", "space_group": "Fm-3m", "property": "the electronic and static permittivities, Born charges and optical vibrations at Γ", "method": {"name": "the dielectric response, starting from the crystal as relaxed in r²SCAN", "program": "our DFT code", "run_in": "r²SCAN", "as_run": ["Our DFT code calculated the response to a field and the vibrations at Γ by perturbation theory in r²SCAN, for the relaxed crystal. The k-mesh may be coarse for the vibrations. It wasn't refined further, since a small error in their forces would change the static permittivity by under 4%."], "by_quantity": ["birefringence: r²SCAN, of the electrons alone, at long wavelengths; in size", "refractive index: r²SCAN, of the electrons alone, at long wavelengths"], "in_general": "Perturbation theory gives the electronic permittivity and, except in most magnets, the Born charges. Where it can't take the ground state's functional, another stands in. Harmonic vibrations give the ions' part. Against measurements, r²SCAN's electronic permittivity was typically 5% off (HSE06's 2%), at worst 31% high or 66% low, and the top frequency 3%. Across 120 crystals, r²SCAN's static permittivity was typically 4% off below 20, and 21% above. Our DFT code gives the electrons' response and force constants. A repeat uses VASP. Our own scripts take slopes where runs give only forces or Berry phases, impose symmetry and sum rules, find the modes, and apply Gonze and Lee's formulas."}, "notes": ["Our DFT code calculated the response to a field and the vibrations at Γ by perturbation theory in r²SCAN, for the relaxed crystal. The k-mesh may be coarse for the vibrations. It wasn't refined further, since a small error in their forces would change the static permittivity by under 4%."], "values": {"electronic_permittivity": 4.24, "static_permittivity": 25.7, "refractive_index": 2.059, "birefringence": 0, "lowest_optical_vibration_at_Γ_in_cm⁻¹": 44, "highest_vibration_at_Γ_without_the_longitudinal_shift_in_cm⁻¹": 849, "highest_vibration_at_Γ_with_the_longitudinal_shift_in_cm⁻¹": 849}, "structure": {"cell": {"a": 7.788}, "sites": [["Sr", "8c", 0.25, 0.25, 0.25], ["Al", "4a", 0, 0, 0], ["Nb", "4b", 0.5, 0.5, 0.5], ["O", "24e", 0.2455, 0, 0]], "relaxed_in": "r²SCAN", "starting_structure": "a calculated one from the Materials Cloud three-dimensional crystals database, as copied in the data set Massive Atomic Diversity"}, "notes_on_the_results": {"notes": ["Electronic permittivity ε∞, with the ions held: 4.24. Well below the gap and above the vibrations, the mean gives a refractive index of 2.059.", "Born charges in e, as means over directions: Sr +2.55, Al +4.10, Nb +6.23, O −2.57 (principal values −3.86, −1.92 and −1.92).", "Static permittivity, with the ions free and the cell held: 25.7. Of the 21.5 that the ions add to the mean, 10.1 comes from the vibration at 151 cm⁻¹ (kinetic energy 54% Sr, 30% O and 13% Nb) and 9.65 from that at 306 cm⁻¹ (47% O and 45% Nb). The polar vibrations' mean frequency, weighted by what each adds and taken over inverse squares, is 198 cm⁻¹.", "Optical vibrations at Γ, without the longitudinal shift, in cm⁻¹: 44 (×3), 142 (×3), 151* (×3), 285 (×3), 306* (×3), 439* (×3), 463 (×3), 551 (×2), 636* (×3), 849. Those marked * are infrared-active. The lowest one's kinetic energy is 100% O, and the highest one's 100% O. With the field that a long polar wave brings, the polar vibrations reach 782 cm⁻¹ at most, so the highest frequency is still the 849 of one that isn't polar."]}, "run_times": {"this_calculation": ["Our DFT code, r²SCAN DFPT Γ-point phonons, permittivity and Born charges with their ground state (10 atoms, 4×4×4 k-mesh, further k-points of its own for the field's response): 24 s on 4 vCPUs (AMD EPYC)."]}}